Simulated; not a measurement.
{"property": "core-level binding energies and their shifts (XPS)", "surface": "hydroxylated monoclinic ZrO₂(-111), with 4.5 bridging OH per nm²", "species": "What this step leaves on the surface.", "step": "First ligand exchange, on hydroxylated monoclinic ZrO₂(-111), with 4.5 bridging OH per nm²: MoO₂Cl₂ binds at O–H and loses Cl as HCl", "equation": "O–H* + MoO₂Cl₂ → O–MoO₂Cl* + HCl", "notation": "A star marks what is bound to the surface.", "molecules": ["MoO₂Cl₂, dichlorodioxomolybdenum", "HCl, hydrogen chloride"], "structure_from": "r²SCAN+rVV10 in our DFT code relaxed it, after a search with a learned potential. In that functional the step's energy is -1.97 eV, where a negative one is downhill. That doesn't show that the step occurs, and the product may have lower forms.", "series": ["Core levels after a step on several surfaces: MoO₂Cl₂ binds at X–H and loses Cl as HCl, changing the surface"], "slab": "The slab was cut from the bulk crystal, with 3 trilayers, of which the lowest is held. Water was split on it, at places that were sought with the learned potential PET-MAD and ranked in r²SCAN+rVV10. Its back has the same ending, which is held too. Here its cell has 80 O, 36 Zr, 11 H, Mo and Cl in all, on 1.33 nm², which makes 0.75 of the added species per nm². Every OH bridges two Zr, whereas half of those on the like face of HfO₂ are terminal, so the two differ in their sites as well as their cation.", "definition": "A binding energy is the energy that takes one electron out of that atom's core shell, with the other electrons relaxed and the nuclei held, as in the main line of an X-ray photoelectron spectrum (XPS). It counts from the clean face's vacuum level, with the substrate's own lines held where they are on the clean face, as spectra are aligned in practice. A measured spectrum counts from the sample's Fermi level, and so lies several eV lower, so it's the distances between the lines here, the substrate's included, that compare with one. A shift is this line less the other, so that a positive one is a higher binding energy. Its initial-state part is the change in the depth of the shell's Kohn–Sham level without a hole, and its final-state part is the rest, which is negative where the hole is better screened. Satellites, multiplets and vibrations are left out.", "method": "Plane-wave PAW DFT in VASP 6.6.1, in r²SCAN, HSE06 and PBEsol, all on that one structure, with a cutoff of 450 eV, real-space projectors, Gaussian smearing of 0.05 eV, the Γ point, and the Coulomb kernel cut off across the vacuum. The PAW files are O, Zr_sv, H, Mo_sv and Cl_GW. Each energy is the difference of two self-consistent total energies, with and without the hole (ΔSCF). The hole is spherical and has no spin, and the rest of the core is frozen. The runs have no spin. The electron leaves the slab. Our own classical correction turns the thin slab, with a hole in every cell, into a thick solid with one hole. It treats the hole as a charge in a layered dielectric (after Komsa and Pasquarello, Phys. Rev. Lett. 110, 095505, 2013), whose permittivity is the slab's own answer to a field in r²SCAN. With a hole the bands' fillings are held, with few or no empty bands, so VASP's warnings of too few bands and of their order are expected. The energy is minimised until a step gains under 3 meV, or for at most 16 steps (twice, if those still gain over 30), in PBEsol from the ground state's orbitals, and then in each other functional from the last one's. That aims at the state which grows out of the ground state, though where the hole pulls an empty level down, electrons can drift into it. Charges are Bader's, from critic2, and count the hole's own. They're only a rough guide to a shift, since a hole makes its atom's basin swell, and the border between two atoms of one element moves easily. So a species' gain of Bader electrons overstates what the hole draws from the slab, most of all where its atom is bonded to the surface. A bond here is a distance within about 0.4 Å of the sum of two covalent radii.", "scale": "", "known_errors": "Our lab check was on OH, water and small molecules on oxides, half of them on TiO₂. r²SCAN missed 14 measured shifts between two lines of one element in one sample by 0.30 eV on average, or 11% of their mean size (HSE06 by 0.31 eV and PBEsol by 0.29 eV), and by 1.1 at most, and had the right sign in 14 of the 14 of 0.2 eV or more. It missed 4 distances between lines of unlike elements by 0.34 eV on average, or 0.16% (HSE06 by 0.26 eV and PBEsol by 0.53 eV), and by 0.5 at most. That met our own marks. It had no case like this one, with such a species on this sort of substrate, so these values' errors may be larger. A transition metal's own line in a compound is less sure: r²SCAN missed 6 measured shifts of Ti, Cr, Fe and Co between gases by 0.45 eV on average, or 18% (HSE06 by 0.30 eV). The scale of Mo and Zr is set in a metallic crystal, and carries over to other materials less well. On such scales r²SCAN's binding energies of gases were off from measurements by -0.1 to +0.1 eV for Sn, -1.2 to -0.3 eV for Ti, -1.1 to -0.3 eV for Cr, +0.3 to +0.4 eV for Fe and +0.2 to +0.9 eV for Co (at most 0.3%), and no other element was tested. A distance between such a line and another element's has that error too, and shifts between like compounds should be surer. On the molecules by which we chose the PAW files, r²SCAN's shifts differed on average from those of all-electron PySCF, whose whole core relaxes, by 0.17 eV for Mo (3%; 4 molecules; 0.04 eV in the final-state part alone), 0.03 eV for O (2%; 8 molecules; 0.05 eV in the final-state part alone), 0.09 eV for Cl (3%; 7 molecules; 0.03 eV in the final-state part alone) and 0.05 eV for Zr (2%; 4 molecules; 0.05 eV in the final-state part alone). In tests on a few insulators and semiconductors, a line moved by 0.03 eV on average and 0.16 at most with the holes twice as far apart, at the same coverage (21 holes, in PBEsol); by 0.03 eV on average and 0.10 at most with a thicker slab (9 holes, in PBEsol); by 0.01 eV on average and 0.08 at most with a finer k-mesh (15 holes, in PBEsol); by 0.03 eV on average and 0.13 at most with a cutoff of 600 eV and exact projectors (9 holes, in r²SCAN). Between our thin slabs of one compound, the distance of the substrate's own lines from each other varies by up to about 0.4 eV (0.7 in SrTiO₃). No shift of a surface species from a free molecule was checked against measurements, and such a one also has the error of the face's vacuum level. The lines are for this coverage, and include the field of the species in the other cells. In three PBEsol tests outside metals, a quarter of the coverage moved a line by 0.14 to 0.37 eV, or 14 to 27% of the species' change to the vacuum level. A line also depends on its structure: bonds 0.02 Å shorter moved one molecule's Hf 4f by 0.22 eV.", "substrate": {"about": "Its own lines are of a hole on one atom near the clean slab's middle, which is only 5 Å under its outermost atoms, moved by their initial-state shifts to the mean of that element's atoms there.", "binding_energy_eV": {"Zr 3d5/2": {"r²SCAN": 186.1, "HSE06": 186.12, "PBEsol": 185.78}, "O 1s": {"r²SCAN": 534.66, "HSE06": 534.63, "PBEsol": 534.83}}, "standard_deviation_of_those_atoms'_levels_in_r²SCAN_eV": {"Zr": 0.05, "O": 0.22}, "electronic_permittivity_in_the_slab's_middle_in_r²SCAN": 4.9, "change_of_the_vacuum_level_from_the_clean_face's_in_r²SCAN_eV": 0.57}, "lines": [{"line": "Mo 3d5/2", "atom": "Mo1", "which_is": "Mo in ClMoO2, bonded to 2 O and Cl, and to 2 O of the surface", "atoms_like_it_with_itself": 1, "bond_lengths_ang": {"O": [1.75, 1.78], "Cl": [2.28], "surface O": [1.78, 2.14]}, "height_over_the_clean_face's_outermost_heavy_atom_ang": 1.0, "doubt": "Its energy was slow to settle, probably as electrons drifted into a level that the hole pulls down. So every functional's value may include some or all of that transfer, and a measured line may be split, or lie higher. The functionals differ by over 1 eV, which is far more than usual.", "binding_energy_eV": {"r²SCAN": 237.3, "HSE06": 238.16, "PBEsol": 236.8}, "shifts": [{"from": "free MoO2Cl2's Mo bonded to 2 O and 2 Cl", "eV": {"r²SCAN": -2.32, "HSE06": -2.11, "PBEsol": -2.34}, "initial-state_part_in_r²SCAN_eV": -0.48, "final-state_part_in_r²SCAN_eV": -1.84}], "in_r²SCAN": {"bader_charge_without_and_with_the_hole_e": [2.63, 2.3], "species'_gain_of_bader_electrons_with_the_hole": 0.62, "correction_for_the_hole's_images_already_included_eV": 2.52}}, {"line": "O 1s", "atom": "O2", "which_is": "O in ClMoO2, bonded to Mo, and to Zr of the surface", "atoms_like_it_with_itself": 2, "bond_lengths_ang": {"Mo": [1.75], "surface Zr": [2.33]}, "height_over_the_clean_face's_outermost_heavy_atom_ang": 0.7, "binding_energy_eV": {"r²SCAN": 535.47, "HSE06": 535.54, "PBEsol": 535.56}, "shifts": [{"from": "the substrate's own line", "eV": {"r²SCAN": 0.81, "HSE06": 0.9, "PBEsol": 0.73}, "initial-state_part_in_r²SCAN_eV": 1.02, "final-state_part_in_r²SCAN_eV": -0.21}, {"from": "free MoO2Cl2's O bonded to Mo", "eV": {"r²SCAN": -2.92, "HSE06": -2.9, "PBEsol": -2.91}, "initial-state_part_in_r²SCAN_eV": -1.39, "final-state_part_in_r²SCAN_eV": -1.53}], "in_r²SCAN": {"bader_charge_without_and_with_the_hole_e": [-0.97, -0.64], "species'_gain_of_bader_electrons_with_the_hole": 0.37, "range_of_the_like_atoms'_initial-state_shifts_from_this_one_eV": [0.0, 0.19], "correction_for_the_hole's_images_already_included_eV": 2.55}}, {"line": "Cl 2p3/2", "atom": "Cl3", "which_is": "Cl in ClMoO2, bonded to Mo", "atoms_like_it_with_itself": 1, "bond_lengths_ang": {"Mo": [2.28]}, "height_over_the_clean_face's_outermost_heavy_atom_ang": 3.2, "binding_energy_eV": {"r²SCAN": 203.9, "HSE06": 203.98, "PBEsol": 203.92}, "shifts": [{"from": "free MoO2Cl2's Cl bonded to Mo", "eV": {"r²SCAN": -2.65, "HSE06": -2.61, "PBEsol": -2.65}, "initial-state_part_in_r²SCAN_eV": -1.37, "final-state_part_in_r²SCAN_eV": -1.28}], "in_r²SCAN": {"bader_charge_without_and_with_the_hole_e": [-0.51, 0.12], "species'_gain_of_bader_electrons_with_the_hole": 0.31, "correction_for_the_hole's_images_already_included_eV": 2.81}}, {"line": "Zr 3d5/2", "atom": "Zr4", "which_is": "surface Zr bonded to 6 O, and to O of the species", "atoms_like_it_with_itself": 2, "bond_lengths_ang": {"O": [2.04, 2.08, 2.08, 2.16, 2.23, 2.32], "species O": [2.33]}, "height_over_the_clean_face's_outermost_heavy_atom_ang": -1.6, "binding_energy_eV": {"r²SCAN": 186.15, "HSE06": 186.18, "PBEsol": 185.83}, "shifts": [{"from": "the substrate's own line", "eV": {"r²SCAN": 0.04, "HSE06": 0.05, "PBEsol": 0.05}, "initial-state_part_in_r²SCAN_eV": -0.03, "final-state_part_in_r²SCAN_eV": 0.07}], "in_r²SCAN": {"bader_charge_without_and_with_the_hole_e": [2.67, 2.72], "range_of_the_like_atoms'_initial-state_shifts_from_this_one_eV": [0.0, 0.12], "correction_for_the_hole's_images_already_included_eV": 2.28}}, {"line": "O 1s", "atom": "O5", "which_is": "surface O bonded to 3 Zr, and to Mo of the species", "atoms_like_it_with_itself": 1, "bond_lengths_ang": {"Zr": [2.21, 2.23, 2.24], "species Mo": [2.14]}, "height_over_the_clean_face's_outermost_heavy_atom_ang": -1.1, "binding_energy_eV": {"r²SCAN": 534.67, "HSE06": 534.73, "PBEsol": 534.85}, "shifts": [{"from": "the substrate's own line", "eV": {"r²SCAN": 0.01, "HSE06": 0.1, "PBEsol": 0.02}, "initial-state_part_in_r²SCAN_eV": 0.04, "final-state_part_in_r²SCAN_eV": -0.03}], "in_r²SCAN": {"bader_charge_without_and_with_the_hole_e": [-1.3, -0.83], "correction_for_the_hole's_images_already_included_eV": 2.4}}, {"line": "O 1s", "atom": "O6", "which_is": "surface O bonded to Zr, and to Mo of the species", "atoms_like_it_with_itself": 1, "bond_lengths_ang": {"Zr": [2.21], "species Mo": [1.78]}, "height_over_the_clean_face's_outermost_heavy_atom_ang": 0.8, "binding_energy_eV": {"r²SCAN": 535.47, "HSE06": 535.53, "PBEsol": 535.57}, "shifts": [{"from": "the substrate's own line", "eV": {"r²SCAN": 0.81, "HSE06": 0.9, "PBEsol": 0.74}, "initial-state_part_in_r²SCAN_eV": 0.98, "final-state_part_in_r²SCAN_eV": -0.17}], "in_r²SCAN": {"bader_charge_without_and_with_the_hole_e": [-1.01, -0.66], "correction_for_the_hole's_images_already_included_eV": 2.55}}], "agreement_of_the_functionals": {"shifts_whose_sign_they_agree_on": 5, "shifts_whose_sign_they_disagree_on": 0, "other_shifts_within_0.1_eV_of_zero_in_one_or_more": 2, "their_mean_span": "0.10 eV, or 8% of the shifts' mean size"}, "clean_face's_top_atoms'_binding_energies_in_r²SCAN_eV": ["O bonded to H and 2 Zr, 0.0 Å deep: 535.68", "O bonded to H and 2 Zr, 0.3 Å deep: 536.22", "Zr bonded to 7 O, 1.2 Å deep: 186.55", "O bonded to 3 Zr, 1.2 Å deep: 534.07", "Zr bonded to 6 O, 1.7 Å deep: 185.88", "O bonded to 4 Zr, 2.6 Å deep: 534.58", "Zr bonded to 7 O, 2.0 Å deep: 186.24", "O bonded to 3 Zr, 1.8 Å deep: 534.34", "O bonded to 3 Zr, 2.8 Å deep: 534.17"], "structure": {"about": "In Å, with z along the outward normal. The atoms with lines are numbered, and the rest of the species and the slab's nearest atoms follow.", "cell_ang": [[11.97, 0.0, 0.0], [-4.981, 11.115, 0.0], [0.0, 0.0, 24.0]], "atoms": ["Mo1 0.00 0.00 0.00", "O2 0.92 -1.47 -0.27", "Cl3 -0.30 -0.08 2.26", "Zr4 0.83 -2.03 -2.53", "O5 0.31 0.09 -2.12", "O6 0.73 1.61 -0.16", "O -1.68 -0.07 -0.57", "O 0.78 -2.39 -4.54", "O 2.79 -1.40 -2.77", "O -0.47 -3.54 -1.91", "O 2.03 -3.80 -2.24", "Zr -1.77 0.45 -2.75", "Zr 1.34 2.08 -2.23", "H -2.84 -1.97 -0.79", "O -1.29 -1.53 -3.31", "O -0.50 2.08 -3.52", "O 3.06 0.99 -1.33", "H 3.45 1.33 -0.53", "O -3.71 -0.15 -2.45", "O 2.35 1.24 -3.81", "O 0.23 3.89 -1.90", "O -3.37 -2.63 -1.26", "O -2.82 2.27 -2.44", "Zr 3.96 -3.20 -2.68", "Zr 0.52 -5.43 -2.22", "O 0.32 0.16 -5.56", "Zr -0.97 -1.44 -5.42", "Zr -2.27 -3.51 -2.98", "H 4.37 -1.42 -0.57", "O 2.75 3.64 -2.18"]}, "run_times": ["the ground state of a slab in VASP, in PBEsol and then r²SCAN and then HSE06, with its answer to a field (129 atoms): 3,182 s on 16 vCPUs (AMD EPYC).", "a core hole of a slab in VASP, in PBEsol and then r²SCAN and then HSE06, 6 runs (129 atoms): 2,281 to 3,430 s each on 16 vCPUs (AMD EPYC)."]}